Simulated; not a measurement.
{"formula": "CaSc2Pd4Zn", "space_group": "R-3m", "property": "Bader charges", "method": {"name": "r²SCAN, with Bader's analysis of the density", "program": "our DFT code", "known_error": "In our tests on over 100 crystals, our DFT code's and VASP's mean charges of an element differed by 0.01 e in the median, and by about 0.3 e at most, in perchlorates, where our DFT code's match a calculation with all the electrons."}, "notes": ["Sites are numbered by element in the order of the structure's list, and are given only where an element's atoms differ by 0.05 e or more.", "A Bader charge is not an oxidation state: in a salt it's usually smaller, and in an alloy it also counts how the atoms share the space.", "Our own script averages the atoms' charges, and gives any maximum of the density on a bond between two like atoms of a non-metal or metalloid to those atoms.", "Electrons between the atoms, as in an electride, count as an atom's unless the density has a maximum there."], "values": {"mean_charges_e": {"Ca": 1.33, "Sc": 1.6, "Pd": -1.19, "Zn": 0.24}, "charges_of_unlike_sites_e": {"Pd1": -1.05, "Pd2": -1.33}, "mean_basin_volumes_Å3": {"Ca": 12.7, "Sc": 11.0, "Pd": 23.8, "Zn": 13.4}}, "structure": {"cell": {"a": 4.588, "c": 23.626}, "sites": [["Ca", "3a", 0, 0, 0], ["Sc", "6c", 0, 0, 0.2401], ["Pd", "6c", 0, 0, 0.1269], ["Pd", "6c", 0, 0, 0.3902], ["Zn", "3b", 0, 0, 0.5]], "relaxed_in": "r²SCAN", "starting_structure": "a calculated one from the Alexandria database"}, "ground_state": {"method": "r²SCAN", "program": "our DFT code", "energy_above_hull_meV_per_atom": 90, "magnetic_order": "none"}, "run_times": {"this_property": ["Our DFT code, r²SCAN single point with Bader charges (8 atoms, 784 k-points): 28 s on 4 vCPUs (Intel Xeon)."]}}